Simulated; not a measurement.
{"material": "amorphous SiO₂/largely crystalline HfO₂ with an oxide layer of 50% Ge and 50% Y", "family": "dipole layers between amorphous silica and largely crystalline hafnia", "design": {"dopant": "Y", "codopant": "Ge", "share": 50}, "added_cations_1e14_per_cm2": {"Ge": 3.63, "Y": 3.63}, "method": "Learned potentials made this structure. NEP89 quenched the two films, and PET-MAD relaxed them, and then, with every mass set to 25 u, melted the middle of the stack at 5000 K, held it at 3200 K for 4.5 ps, cooled it to 1400 K in 9 ps and then to 100 K, and relaxed it. r²SCAN at 500 eV (PAW, Γ point, dipole correction) then relaxed it for up to 12 steps, towards 0.12 eV/Å. Atoms tagged 0 stayed where the potentials put them, and those tagged 2 moved as one body. The undoped stacks' and crystalline oxides' values were calculated beforehand in the DFT code, with the same PAW files. A threshold shift is the vacuum step of a blank, which is the same stack with a layer of HfO₂, less this stack's.", "check_against_measurements": "This method missed its check: for six elements, differences between mean shifts were 0.32 V off, where 0.25 was allowed and predicting no change gives 0.44. That supports a large change's direction, and not its size. The other quantities are unchecked. No measured shift was compared for Ge. Measured with Y alone, in other stacks: −0.14 V for 0.1 nm of its oxide, and −0.22 V for 0.7 nm (Zheng et al., IEEE Transactions on Electron Devices, 2022).", "limits": "There is no silicon channel, gate metal or fixed charge, and the layer was put at the interface by hand. The potentials have no explicit long-range electrostatics. PET-MAD's energies favour large dipoles more than r²SCAN's do, so it probably exaggerates differences between layers. The slab's free faces can set its gap. The melt's height is fixed by an assumed volume for each oxide, which the added thickness mostly repeats.", "note": "This is one small glass. Its step scatters from glass to glass by 0.6 to 1.2 V, depending on the layer, so only the mean of many is a prediction. A state's shares are as the DFT code divides it among the atoms, and another division would give other shares.", "zero_of_the_shifts": "The blank only adds HfO₂ to HfO₂, which should shift nothing, yet its vacuum step lies 0.26 ± 0.05 V from that of the stack with no layer, for an unknown cause. So the zero of these shifts is unsure by about that much, and those from the blank were mostly more negative than the measured ones. This layer's mean shift is negative from the blank and positive from the stack with no layer, so the calculation doesn't show which way it moves a threshold.", "threshold_shift_of_all_cells_V": {"mean": -0.162, "standard_error": 0.073, "cells": 127, "mean_from_the_stack_with_no_layer": 0.098}, "r2SCAN": {"vacuum_step_hafnia_less_silica_eV": -1.65, "slab_gap_eV": 4.062, "highest_filled_state_shares": {"O": 0.94, "Si": 0.0, "Hf": 0.02, "Ge": 0.01, "Y": 0.03}, "lowest_empty_state_shares": {"O": 0.4, "Si": 0.0, "Hf": 0.59, "Ge": 0.01, "Y": 0.0}, "threshold_shift_V": 0.595, "largest_force_left_eV_per_angstrom": 0.082, "dopants": {"Ge": {"effective_coordination_number": 4.65, "oxygen_bond_angstrom": 1.812, "share_of_its_oxygens_on_Si": 0.11, "share_of_its_oxygens_on_Hf": 0.67}, "Y": {"effective_coordination_number": 5.04, "oxygen_bond_angstrom": 2.269, "share_of_its_oxygens_on_Si": 0.21, "share_of_its_oxygens_on_Hf": 0.58}}, "Si_O_Si_bridges": 45, "oxygens_on_one_Si": 6, "O_O_bonds": 0}, "structure_from_the_learned_potentials": {"cell_angstrom": [10.5, 10.5, 29.0], "elements": "O Si O O O Si Si Si Si O O Si O O Si O O Si O O O Si O O O O O Si Si Si O O O O O Si O Si O Si O O O Si Si O O O Si Si O O Si O Si O O O O O O Si O O Si O O O O O O Si Hf O O Hf O Hf O Hf O O Hf O Hf O O O O O Hf Hf Hf O O Hf O O O Hf O Hf O Hf O O O O Hf Hf Hf Hf O Hf O O O Hf O O O O O Hf O Hf O O O O Hf O O O O Hf O O O O O Hf O O Ge O O O Ge Y O O O O O Ge O O O O Y O Y Y Ge O", "tags": "0001011010000111101011011110001101000101110000011001111010000110010101112222112111222211111122212211222211112211122221122121221111122111212222111111111111111111111111", "positions_angstrom": [[9.705, 2.914, 5.192], [5.353, 4.503, 6.602], [2.316, 9.972, 5.716], [6.221, 3.922, 10.55], [0.91, 6.389, 7.532], [9.437, 6.865, 11.701], [4.475, 1.157, 13.002], [0.956, 6.766, 5.933], [1.799, 7.53, 11.531], [6.154, 0.969, 7.798], [7.594, 1.298, 5.63], [10.492, 2.656, 8.342], [0.578, 3.699, 7.246], [8.652, 7.573, 10.48], [5.93, 2.327, 10.613], [1.811, 7.386, 9.929], [1.344, 10.299, 10.59], [9.18, 1.547, 5.968], [5.12, 10.031, 10.098], [6.654, 5.392, 6.223], [1.285, 3.919, 11.903], [2.018, 10.322, 12.076], [1.204, 1.643, 8.72], [10.471, 0.598, 15.738], [8.521, 6.582, 12.967], [5.504, 2.089, 12.161], [10.049, 5.548, 10.983], [7.882, 5.614, 7.228], [3.874, 9.891, 6.253], [2.011, 6.292, 8.718], [0.282, 7.748, 12.067], [7.373, 9.249, 9.096], [5.508, 2.968, 6.085], [2.542, 6.264, 12.27], [10.183, 0.298, 5.619], [0.75, 9.684, 6.182], [4.953, 0.424, 5.55], [7.518, 7.629, 9.347], [9.308, 1.839, 7.567], [1.9, 4.926, 13.028], [9.524, 0.141, 9.706], [3.067, 4.088, 13.779], [0.666, 5.363, 5.11], [6.073, 1.426, 6.232], [3.725, 6.947, 6.415], [9.153, 5.271, 6.384], [5.13, 4.514, 8.224], [1.768, 4.889, 9.504], [0.568, 4.41, 10.528], [10.303, 4.247, 5.925], [4.221, 5.457, 5.958], [10.131, 3.345, 9.752], [0.598, 0.144, 9.182], [5.518, 7.945, 11.903], [6.314, 4.906, 9.29], [3.804, 10.355, 7.817], [10.491, 8.628, 15.711], [2.442, 7.147, 5.479], [4.506, 8.368, 6.178], [0.769, 9.697, 7.815], [0.193, 8.203, 5.716], [5.804, 9.454, 11.507], [5.264, 3.687, 15.626], [7.91, 7.113, 7.879], [4.909, 0.551, 8.767], [1.197, 10.413, 13.469], [7.689, 4.542, 8.45], [4.696, 1.949, 9.593], [3.37, 6.848, 8.012], [3.109, 1.008, 12.124], [6.346, 6.493, 9.692], [7.95, 10.47, 10.083], [0.897, 6.51, 23.452], [0.888, 2.508, 21.884], [0.897, 5.033, 22.068], [4.395, 1.256, 23.464], [3.034, 2.938, 17.416], [0.761, 7.542, 19.593], [2.646, 5.36, 23.884], [1.008, 2.545, 19.809], [8.133, 0.836, 18.671], [0.865, 5.519, 14.106], [6.144, 3.919, 22.358], [6.147, 0.108, 23.89], [0.893, 1.253, 23.464], [7.893, 10.287, 22.07], [0.891, 8.972, 18.256], [0.978, 6.283, 17.6], [2.729, 3.748, 20.132], [2.405, 0.142, 16.426], [2.582, 4.954, 18.137], [6.251, 10.39, 18.591], [7.895, 6.509, 23.454], [4.391, 7.757, 21.876], [0.895, 10.288, 22.062], [7.968, 7.687, 19.83], [2.644, 2.55, 23.838], [7.89, 2.51, 21.878], [9.771, 3.532, 16.313], [7.732, 2.515, 19.74], [6.147, 7.799, 23.832], [7.894, 1.258, 23.462], [4.396, 10.284, 22.075], [2.645, 3.918, 22.362], [6.41, 6.39, 19.688], [6.357, 8.083, 15.324], [0.786, 3.919, 18.34], [4.923, 8.37, 17.962], [6.144, 9.171, 22.36], [9.644, 9.174, 22.348], [2.391, 10.368, 18.547], [4.376, 2.329, 19.732], [2.346, 8.255, 14.93], [4.395, 6.504, 23.459], [2.638, 7.802, 23.829], [9.637, 2.554, 23.84], [7.89, 7.759, 21.869], [9.59, 4.972, 17.578], [2.572, 1.214, 20.06], [9.646, 5.364, 23.882], [4.394, 5.033, 22.069], [2.51, 6.461, 19.662], [9.645, 7.805, 23.819], [4.41, 7.372, 19.75], [4.391, 2.506, 21.879], [2.643, 9.17, 22.354], [5.128, 6.028, 14.25], [0.642, 1.126, 18.376], [9.513, 6.448, 19.324], [4.483, 5.53, 18.593], [0.916, 6.829, 15.62], [9.646, 0.11, 23.88], [6.145, 5.358, 23.882], [9.609, 3.174, 20.27], [2.92, 5.524, 16.132], [4.733, 1.91, 16.462], [2.64, 0.108, 23.883], [2.879, 8.94, 20.028], [7.894, 5.037, 22.067], [0.897, 7.759, 21.865], [6.142, 2.55, 23.833], [9.643, 3.921, 22.363], [6.164, 8.913, 20.216], [9.348, 6.232, 16.021], [1.264, 9.827, 15.186], [6.641, 6.001, 17.06], [5.578, 3.064, 18.125], [7.396, 9.892, 11.521], [6.163, 4.84, 18.6], [9.605, 10.078, 17.431], [7.256, 1.471, 10.125], [6.063, 3.814, 20.288], [9.617, 8.876, 20.235], [6.077, 1.226, 20.125], [7.602, 8.648, 17.932], [6.275, 7.738, 17.015], [5.14, 10.146, 12.893], [6.19, 0.58, 16.716], [2.703, 8.796, 12.076], [4.231, 1.436, 14.547], [4.4, 8.039, 13.748], [4.31, 0.689, 18.36], [1.006, 2.337, 16.434], [7.482, 6.187, 14.729], [4.132, 4.812, 15.0], [7.881, 4.203, 18.49]]}, "structure_after_r2SCAN": {"cell_angstrom": [10.5, 10.5, 29.0], "elements": "O Si O O O Si Si Si Si O O Si O O Si O O Si O O O Si O O O O O Si Si Si O O O O O Si O Si O Si O O O Si Si O O O Si Si O O Si O Si O O O O O O Si O O Si O O O O O O Si Hf O O Hf O Hf O Hf O O Hf O Hf O O O O O Hf Hf Hf O O Hf O O O Hf O Hf O Hf O O O O Hf Hf Hf Hf O Hf O O O Hf O O O O O Hf O Hf O O O O Hf O O O O Hf O O O O O Hf O O Ge O O O Ge Y O O O O O Ge O O O O Y O Y Y Ge O", "tags": "0001011010000111101011011110001101000101110000011001111010000110010101112222112111222211111122212211222211112211122221122121221111122111212222111111111111111111111111", "positions_angstrom": [[9.705, 2.914, 5.192], [5.353, 4.503, 6.602], [2.316, 9.972, 5.716], [6.229, 3.938, 10.548], [0.91, 6.389, 7.532], [9.503, 6.854, 11.625], [4.469, 1.142, 12.868], [0.956, 6.766, 5.933], [1.823, 7.492, 11.499], [6.154, 0.969, 7.798], [7.594, 1.298, 5.63], [10.492, 2.656, 8.342], [0.578, 3.699, 7.246], [8.724, 7.614, 10.438], [5.951, 2.344, 10.566], [1.77, 7.375, 9.904], [1.384, 10.206, 10.474], [9.18, 1.547, 5.968], [5.147, 10.049, 10.082], [6.654, 5.392, 6.223], [1.306, 3.829, 11.797], [2.092, 10.274, 11.916], [1.204, 1.643, 8.72], [10.515, 0.583, 15.465], [8.565, 6.46, 12.834], [5.54, 2.081, 12.111], [10.164, 5.589, 10.87], [7.882, 5.614, 7.228], [3.874, 9.891, 6.253], [2.011, 6.292, 8.718], [0.328, 7.725, 12.093], [7.388, 9.259, 9.095], [5.508, 2.968, 6.085], [2.567, 6.198, 12.176], [10.183, 0.298, 5.619], [0.75, 9.684, 6.182], [4.953, 0.424, 5.55], [7.547, 7.641, 9.345], [9.308, 1.839, 7.567], [1.947, 4.833, 12.898], [9.538, 0.173, 9.697], [3.124, 3.976, 13.598], [0.666, 5.363, 5.11], [6.073, 1.426, 6.232], [3.725, 6.947, 6.415], [9.153, 5.271, 6.384], [5.13, 4.514, 8.224], [1.832, 4.854, 9.449], [0.614, 4.389, 10.45], [10.303, 4.247, 5.925], [4.221, 5.457, 5.958], [10.11, 3.351, 9.731], [0.593, 0.146, 9.144], [5.599, 7.952, 11.814], [6.317, 4.919, 9.287], [3.804, 10.355, 7.817], [10.443, 8.605, 15.41], [2.442, 7.147, 5.479], [4.506, 8.368, 6.178], [0.769, 9.697, 7.815], [0.193, 8.203, 5.716], [5.853, 9.472, 11.471], [5.472, 3.652, 15.28], [7.91, 7.113, 7.879], [4.909, 0.551, 8.767], [1.238, 10.404, 13.267], [7.689, 4.542, 8.45], [4.701, 1.962, 9.57], [3.37, 6.848, 8.012], [3.16, 0.974, 11.92], [6.388, 6.497, 9.704], [7.966, 10.497, 10.059], [0.985, 6.473, 23.102], [0.977, 2.471, 21.534], [0.985, 4.996, 21.718], [4.483, 1.219, 23.114], [3.144, 2.906, 17.081], [0.833, 7.502, 19.257], [2.734, 5.323, 23.534], [1.091, 2.504, 19.457], [8.204, 0.799, 18.36], [0.893, 5.369, 13.976], [6.232, 3.882, 22.008], [6.235, 0.071, 23.54], [0.981, 1.216, 23.114], [7.981, 10.25, 21.72], [0.968, 8.927, 17.927], [1.049, 6.253, 17.297], [2.813, 3.716, 19.79], [2.43, 0.038, 16.147], [2.668, 4.932, 17.822], [6.318, 10.356, 18.268], [7.983, 6.472, 23.105], [4.48, 7.72, 21.526], [0.983, 10.251, 21.712], [8.058, 7.655, 19.487], [2.732, 2.513, 23.488], [7.978, 2.473, 21.528], [9.811, 3.443, 16.036], [7.807, 2.478, 19.397], [6.235, 7.762, 23.482], [7.982, 1.221, 23.112], [4.484, 10.247, 21.725], [2.733, 3.881, 22.012], [6.501, 6.366, 19.373], [6.405, 7.984, 15.013], [0.898, 3.874, 17.986], [4.985, 8.337, 17.641], [6.233, 9.134, 22.01], [9.732, 9.137, 21.998], [2.462, 10.326, 18.217], [4.446, 2.294, 19.401], [2.331, 8.189, 14.699], [4.484, 6.467, 23.109], [2.727, 7.765, 23.479], [9.725, 2.517, 23.49], [7.979, 7.722, 21.519], [9.67, 4.888, 17.294], [2.665, 1.186, 19.725], [9.734, 5.328, 23.532], [4.482, 4.996, 21.719], [2.582, 6.441, 19.336], [9.733, 7.768, 23.469], [4.485, 7.338, 19.428], [4.48, 2.469, 21.529], [2.732, 9.133, 22.004], [5.179, 5.938, 13.914], [0.72, 1.083, 18.06], [9.589, 6.403, 19.02], [4.559, 5.48, 18.339], [0.872, 6.816, 15.359], [9.734, 0.073, 23.53], [6.233, 5.321, 23.533], [9.694, 3.153, 19.903], [3.09, 5.496, 15.872], [4.873, 1.907, 16.189], [2.728, 0.071, 23.533], [2.971, 8.913, 19.703], [7.982, 5.0, 21.717], [0.985, 7.722, 21.516], [6.23, 2.514, 23.483], [9.731, 3.884, 22.013], [6.254, 8.886, 19.881], [9.349, 6.164, 15.788], [1.265, 9.77, 14.94], [6.639, 5.95, 16.763], [5.686, 3.05, 17.808], [7.428, 9.942, 11.505], [6.242, 4.821, 18.304], [9.655, 10.065, 17.138], [7.278, 1.499, 10.083], [6.148, 3.786, 19.959], [9.693, 8.855, 19.883], [6.151, 1.203, 19.787], [7.668, 8.601, 17.597], [6.342, 7.697, 16.706], [5.143, 10.138, 12.837], [6.294, 0.537, 16.391], [2.773, 8.749, 11.969], [4.118, 1.461, 14.377], [4.45, 7.977, 13.626], [4.392, 0.661, 18.02], [1.087, 2.315, 16.059], [7.444, 5.965, 14.491], [4.245, 4.734, 14.741], [7.952, 4.18, 18.179]]}, "run_times": ["melt and quench of 2 cells with the learned potential PET-MAD, 64 runs (166 atoms): 2,985 to 5,822 s each on 4 vCPUs (AMD EPYC, Intel Xeon).", "r²SCAN relaxation, 128 runs (166 atoms): 103 to 894 s each on 16 vCPUs (AMD EPYC, Intel Xeon).", "HSE06 single point, 4 runs (166 atoms): 470 to 863 s each on 16 vCPUs (AMD EPYC, Intel Xeon)."]}